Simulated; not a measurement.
{"formula": "HfAu3", "space_group": "Pmmn", "property": "relaxed structure and formation energy", "method": {"name": "r²SCAN", "program": "our DFT code", "known_error": "On alloys and other crystals with few anions or none in our tests, it missed measured formation enthalpies by 0.05 eV per atom and volumes by 1.5% on average."}, "notes": ["A learned potential took the relaxation's first steps, and DFT finished it. No distortion of lower symmetry was looked for, except any that an order of spins or orbitals brings, so the crystal may be unstable against one.", "The values with spin–orbit coupling rest on a further run, with no atom moved. All the others leave it out. In our tests on six compounds, our DFT code and VASP differed by 0.01 eV per atom on average in the coupling's effect on the formation energy.", "The hull is built from a list of measured and predicted phases of these elements, in the same method. Most of those were relaxed by a learned potential and then loosely by DFT, which in a few left the potential's cell as it was.", "In our tests the cohesive energies of 22 transition metals missed by 0.4 eV per atom on average, and a compound carries its elements' errors in proportion.", "The states at the Fermi level are averaged over about 0.1 eV.", "A label such as Au1 counts that element's sites, in the structure's order.", "The formation energy is relative to hcp Hf and fcc Au.", "Our list of phases has no other structure of this formula, so none was compared."], "values": {"formation_energy_eV_per_atom": -0.506, "energy_above_hull_meV_per_atom": 0, "cohesive_energy_eV_per_atom": 4.66, "band_gap_eV": 0.0, "states_at_fermi_level_per_eV_per_atom": 0.41, "unenhanced_sommerfeld_coefficient_mJ_per_K2_per_mol_of_atoms": 0.97, "density_g_per_cm3": 17.78, "volume_Å3_per_atom": 17.96, "magnetic_order": "none", "formation_energy_with_spin_orbit_eV_per_atom": -0.533, "band_gap_with_spin_orbit_eV": 0.0, "states_at_fermi_level_with_spin_orbit_per_eV_per_atom": 0.4, "dimensions_of_bonding": 3, "is_polar": false, "nearest_neighbours_Å": {"Au–Au": 2.85, "Hf–Au": 2.87}, "neighbours": {"Hf": "12 Au at 2.87 to 3.03 Å [anticuboctahedron]", "Au1": "8 Au (2 at 2.85, 2 at 2.91 and 4 at 2.99 Å) and 4 Hf (2 at 2.87 and 2 at 3.03 Å) [anticuboctahedron]", "Au2": "8 Au at 2.85 to 3.06 Å and 4 Hf (1 at 2.88, 1 at 2.91 and 2 at 2.97 Å) [anticuboctahedron]"}, "lowest_mixture_of_other_formulas": [{"formula": "HfAu4", "space_group": "Pnma", "share_of_atoms": 0.625, "formation_energy_eV_per_atom": -0.433, "structure_is_by_analogy": true}, {"formula": "HfAu2", "space_group": "I4/mmm", "share_of_atoms": 0.375, "formation_energy_eV_per_atom": -0.596, "structure_is_from": "the Materials Project"}], "energy_above_that_mixture_meV_per_atom": -11}, "structure": {"origin_choice": 2, "cell": {"a": 4.825, "b": 6.06, "c": 4.915}, "sites": [["Hf", "2a", 0.25, 0.25, 0.1605], ["Au", "2b", 0.25, 0.75, 0.1558], ["Au", "4e", 0.25, 0.5021, 0.6634]], "relaxed_in": "r²SCAN", "before_relaxation": {"source": "a calculated one from the Materials Project", "space_group": "Pmmn", "origin_choice": 2, "cell": {"a": 4.835, "b": 6.029, "c": 4.912}, "sites": [["Hf", "2a", 0.25, 0.25, 0.1597], ["Au", "2b", 0.25, 0.75, 0.1541], ["Au", "4e", 0.25, 0.5019, 0.6632]]}}, "notes_on_the_results": {"notes": ["The relaxed crystal is itself among the listed phases, one from the Materials Project, and the Materials Project or the COD lists a sample in its space group.", "No lower state came from starting with parallel or opposed spins."]}, "run_times": {"relaxation_and_ground_state": ["Our DFT code, r²SCAN single point, 10 runs (8 atoms): from 9 s (200 k-points, light settings) to 1.8 min (200 k-points, spin-polarised, light settings) on 4 vCPUs, summing to 6.3 min.", "Our DFT code, r²SCAN single point, 4 runs (16 atoms, spin-polarised, light settings): from 25 s (108 k-points) to 28 s (120 k-points) on 16 vCPUs (AMD EPYC), summing to 1.7 min.", "Our DFT code, r²SCAN relaxation (8 atoms, 240 k-points, 6 steps): 31 s on 16 vCPUs (AMD EPYC).", "Our DFT code, r²SCAN single point with band energies (8 atoms, 300 k-points, bands at 264 k-points): 13 s on 16 vCPUs (AMD EPYC).", "Our DFT code, r²SCAN single point with density of states (8 atoms, 180 k-points, 1,440-point k-mesh for the density of states): 9 s on 16 vCPUs (AMD EPYC).", "Our DFT code, r²SCAN+SOC single point with density of states (8 atoms, 180 k-points, 1,440-point k-mesh for the density of states): 2.1 min on 16 vCPUs (AMD EPYC).", "Together these used 1.7 vCPU-hours."]}}